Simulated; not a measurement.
{"formula": "Zr3RuCu2", "space_group": "P-3m1", "property": "plasma frequency and Fermi velocity", "method": {"name": "r²SCAN", "program": "The DFT code and BoltzTraP2 26.3.1", "known_error": "In our tests on 28 metals, its plasma frequencies missed the measured ones by 13% in the median and were mostly too high, most of all in the magnets Fe and FeSn, at 1.7 and 2.6 times the measured."}, "notes": ["BoltzTraP2 interpolated the bands from 231 irreducible k-points. The sums over the Fermi surface are at 300 K, without spin–orbit coupling. The plasma frequency is Drude's, unscreened. All electrons are taken to have one mean free path λ, which isn't calculated. Correlations that make electrons heavier are left out."], "values": {"plasma_frequency_eV": 4.03, "rms_fermi_velocity_1e5_m_per_s": 3.82, "resistivity_times_mean_free_path_1e-16_ohm_m2": 12.5, "lowest_plasma_frequency_eV": 3.88, "highest_plasma_frequency_eV": 4.32, "resistivity_times_mean_free_path_along_best_axis_1e-16_ohm_m2": 10.4, "resistivity_times_mean_free_path_along_worst_axis_1e-16_ohm_m2": 13.9}, "structure": {"cell": {"a": 4.6, "c": 5.673}, "sites": [["Zr", "1a", 0, 0, 0], ["Zr", "2d", "1/3", "2/3", 0.337], ["Ru", "1b", 0, 0, 0.5], ["Cu", "2d", "1/3", "2/3", 0.8455]], "relaxed_in": "r²SCAN", "starting_structure": "a calculated one from the Alexandria database"}, "ground_state": {"method": "r²SCAN", "program": "dft", "energy_above_hull_meV_per_atom": 38, "magnetic_order": "none"}, "notes_on_the_results": {"notes": ["The plasma frequency is 3.88 eV in the ab plane and 4.32 along c, with a root mean square of 4.03. On their own k-mesh, these sums have 0.74 states per eV and atom at the Fermi level.", "The resistivity times λ is 13.9 × 10⁻¹⁶ Ω m² in the ab plane and 10.4 along c, with a harmonic mean of 12.5."]}, "run_times": {"this_property": ["r²SCAN single point with band energies, 2 runs (6 atoms, 525 k-points): 10 s (bands at 94 k-points) and 16 s (bands at 231 k-points) on 4 vCPUs (AMD EPYC).", "r²SCAN single point with band energies (6 atoms, 525 k-points, bands at 320 k-points): 10 s on 16 vCPUs (AMD EPYC).", "BoltzTraP2, band interpolation and Boltzmann transport, 2 runs (6 atoms, 5 bands): 4 s (94 irreducible k-points) and 4 s (231 irreducible k-points) on 4 vCPUs (AMD EPYC).", "Together these used 4.9 vCPU-minutes."]}}